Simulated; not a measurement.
{"formula": "SrCa2As2", "space_group": "P-3m1", "property": "spin–orbit splittings at the band edges", "method": {"name": "r²SCAN with spin–orbit coupling", "program": "dft", "known_error": "In our tests on 11 semiconductors with no atom heavier than tellurium, r²SCAN's split-off energies were typically 5% under the measured ones (in Carrier and Wei, arXiv:cond-mat/0403409), while its gaps are usually too narrow, and its spin splittings have had only one test against measurement (Sakano et al., arXiv:1205.3005)."}, "notes": ["The bands, and so the gap, were made self-consistent with spin–orbit coupling, with no atom moved.", "The crystal has an inversion, which with time reversal keeps every level twofold, so no band's spins are split.", "The remaining notes are on the crystal's structure and ground state.", "The gap in r²SCAN+rVV10 is typically 20 to 30% too narrow, by our tests."], "caution": "Some of these results are doubtful; see the notes after them.", "structure": {"cell": {"a": 4.798, "c": 7.574}, "sites": [["Sr", "1a", 0, 0, 0], ["Ca", "2d", "1/3", "2/3", 0.3532], ["As", "2d", "1/3", "2/3", 0.7575]], "relaxed_in": "r²SCAN+rVV10", "starting_structure": "a calculated one from the Alexandria database"}, "values": {"r²SCAN_gap_without_the_coupling_eV": 1.89, "r²SCAN_gap_with_the_coupling_eV": 1.87, "valence_top_at": "Γ", "conduction_bottom_at": "M", "valence_spin_splitting_meV": 0, "valence_spin_splitting_coefficient_α_eV_Å": 0, "conduction_spin_splitting_meV": 0, "conduction_spin_splitting_coefficient_α_eV_Å": 0}, "ground_state": {"method": "r²SCAN+rVV10", "program": "dft", "energy_above_hull_meV_per_atom": 0, "magnetic_order": "none"}, "notes_on_the_results": {"notes": ["Without the coupling, the valence edge at Γ has three levels within 414 meV. With it, the second pair of levels there lies 365 meV lower than the first, and the third 524 meV lower. The closest fit to one threefold level has a split-off energy of 211 meV. That doesn't count as a value, since levels so far apart may be unrelated, and fit by chance.", "Without the coupling, the conduction edge isn't a threefold level that lies clear of the other bands, so it gets no split-off energy."]}, "run_times": {"this_property": ["r²SCAN single point, 2 runs (5 atoms): 5 s (75 k-points) and 8 s (288 k-points) on 4 vCPUs (AMD EPYC).", "r²SCAN single point with band energies, 2 runs (5 atoms, 75 k-points): 7 s (bands at 21 k-points) and 10 s (bands at 68 k-points) on 4 vCPUs (AMD EPYC).", "r²SCAN+SOC single point with band energies (5 atoms, 75 k-points, with a search for the band edges over many further k-points): 7 s on 16 vCPUs (AMD EPYC).", "Together these used 3.9 vCPU-minutes."]}}